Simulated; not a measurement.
{"formula": "C28H34Cl4Cu2N4O2", "space_group": "P1", "property": "relaxed structure and formation energy", "method": {"name": "r²SCAN+rVV10", "program": "dft", "known_error": "On molecular and organic crystals with hydrogen in our tests, none with a Hubbard U, it put 14 formation energies 0.1 eV per atom below their measured enthalpies, and made volumes 5% too small, on average. Its competing phases and elements may have used any of our builds. Put on one zero, their energies agreed within 0.13 meV per atom in nine of ten, but about one magnetic run in fifty ended in another state."}, "notes": ["The hull is built from a list of measured and predicted phases of these elements, in the same method. Most of those were relaxed by a learned potential and then loosely by DFT, which in a few left the potential's cell as it was.", "In our tests the cohesive energies of 22 transition metals missed by 0.4 eV per atom on average, and a compound carries its elements' errors in proportion.", "The formation energy leaves out zero-point energy, which matters with so much hydrogen.", "The cohesive energy is relative to free atoms, and not to free molecules.", "An organic compound can lie far above the hull and still keep, since its bonds change only over high barriers.", "The groups are judged by their atoms' distances, and leave out bonds to metals.", "A label such as N1 counts that element's sites, in the structure's order.", "The formation energy is relative to N₂ molecules, H₂ molecules, fcc Cu, graphite, O₂ molecules and Cl₂ molecules.", "Our list of phases has no other structure of this formula, so none was compared.", "r²SCAN binds monovalent Cu in oxides too weakly against divalent Cu and the metal, by about 0.1 eV for each Cu atom in our test against measurement. So it makes Cu₂O unstable against CuO and Cu, though the real one is stable. r²SCAN binds monovalent Cu in halides too weakly against divalent Cu and the metal, by 0.3 to 0.5 eV for each Cu atom in our tests against measurement. So it makes the real CuCl, CuBr and CuI unstable, and halides with less Cu too stable.", "Without a U, the gap in r²SCAN+rVV10 of a compound with moments on an open d shell can be several times too narrow.", "r²SCAN+rVV10 can choose the wrong magnetic order, or give one to a crystal that really has none."], "structure": {"cell": {"a": 5.588, "b": 6.86, "c": 19.121, "alpha": 90.64, "beta": 93.79, "gamma": 104.31}, "sites": [["N", "1a", -0.0056, -0.0072, 0.0007], ["N", "1a", 0.0104, 0.0779, 0.1342], ["N", "1a", 0.6369, 0.9129, 0.2185], ["N", "1a", 0.6629, 0.9752, 0.3529], ["H", "1a", 0.0548, 0.6394, 0.5514], ["H", "1a", 0.0539, 0.4913, 0.67], ["H", "1a", 0.043, 0.2342, 0.68], ["H", "1a", 0.1707, 0.0353, 0.9094], ["H", "1a", 0.2005, 0.2344, 0.221], ["H", "1a", 0.1525, 0.0201, 0.6191], ["H", "1a", 0.2219, 0.2893, 0.3318], ["H", "1a", 0.201, 0.9595, 0.531], ["H", "1a", 0.2225, 0.6981, 0.8795], ["H", "1a", 0.296, 0.4975, 0.7728], ["H", "1a", 0.3252, 0.4866, 0.4646], ["H", "1a", 0.3054, 0.4766, 0.9031], ["H", "1a", 0.3327, 0.9966, 0.7561], ["H", "1a", 0.4065, 0.3695, 0.5888], ["H", "1a", 0.4562, 0.28, 0.4632], ["H", "1a", 0.4284, 0.7753, 0.6659], ["H", "1a", 0.4226, 0.7014, 0.0226], ["H", "1a", 0.4459, 0.7579, 0.1317], ["H", "1a", 0.4716, 1.0163, 0.843], ["H", "1a", 0.5034, 0.8973, 0.4454], ["H", "1a", 0.6628, 0.6459, 0.6803], ["H", "1a", 0.6463, 0.1221, 0.7738], ["H", "1a", 0.7559, 0.5724, 0.3207], ["H", "1a", 0.5991, 0.481, 0.2536], ["H", "1a", 0.7452, 0.4784, 0.7621], ["H", "1a", 0.7406, 0.4539, 0.8548], ["H", "1a", 0.7412, 0.9109, 0.6775], ["H", "1a", 0.7146, 0.0131, 0.563], ["H", "1a", 0.7392, 0.5187, 0.554], ["H", "1a", 0.7671, 0.3098, 0.6597], ["H", "1a", 0.8987, 0.4899, 0.4793], ["H", "1a", 0.9969, 0.839, 0.7969], ["H", "1a", 1.0528, 0.4997, 0.0963], ["H", "1a", 0.8951, 0.4065, 0.0296], ["Cu", "1a", 0.2527, 0.1903, 0.0615], ["Cu", "1a", 0.3989, 0.789, 0.2903], ["C", "1a", -0.0092, 0.3254, 0.5712], ["C", "1a", 0.0315, 0.1275, 0.2018], ["C", "1a", 0.0657, 0.2036, 0.3583], ["C", "1a", 0.0721, 0.2106, 0.4309], ["C", "1a", 0.1387, 0.0638, 0.5647], ["C", "1a", 0.2469, 0.2911, 0.5544], ["C", "1a", 0.291, 0.3268, 0.4769], ["C", "1a", 0.3735, 0.6225, 0.8795], ["C", "1a", 0.4476, 0.5957, 0.8052], ["C", "1a", 0.5012, 0.9929, 0.7881], ["C", "1a", 0.5902, 0.7437, 0.9248], ["C", "1a", 0.5808, 0.801, 0.7736], ["C", "1a", 0.5859, 0.7742, -0.0037], ["C", "1a", 0.6053, 0.7805, 0.6951], ["C", "1a", 0.615, 0.8647, 0.1508], ["C", "1a", 0.6666, 0.9858, 0.4226], ["C", "1a", 0.7029, 0.5433, 0.8105], ["C", "1a", 0.7915, 0.8992, 0.0329], ["C", "1a", 0.8172, 0.7744, 0.8172], ["C", "1a", 0.8074, 0.8314, 0.8925], ["C", "1a", 0.8034, 0.9464, 0.1075], ["C", "1a", 0.8441, 0.0441, 0.2453], ["C", "1a", 0.8601, 0.081, 0.3209], ["C", "1a", 0.8668, 0.0998, 0.4636], ["C", "1a", 0.8823, 0.1035, 0.5417], ["C", "1a", 0.9146, 0.5008, 0.5364], ["C", "1a", 0.9633, 0.3395, 0.6497], ["C", "1a", 1.0016, 0.9581, 0.9322], ["O", "1a", 0.0667, 0.4558, 0.0485], ["O", "1a", 0.5846, 0.5238, 0.3015], ["Cl", "1a", 0.099, 0.6344, 0.2094], ["Cl", "1a", 0.1294, 0.7158, 0.3754], ["Cl", "1a", 0.5275, 0.2518, 0.9771], ["Cl", "1a", 0.5491, 0.3567, 0.1412]], "relaxed_in": "r²SCAN+rVV10", "before_relaxation": {"source": "a measured one from the Crystallography Open Database", "space_group": "P1", "cell": {"a": 5.769, "b": 7.049, "c": 19.256, "alpha": 90.72, "beta": 93.64, "gamma": 105.84}, "sites": [["N", "1a", 0, 0, 0], ["N", "1a", 0.003, 0.0814, 0.1313], ["N", "1a", 0.64, 0.9103, 0.2152], ["N", "1a", 0.682, 0.9665, 0.3507], ["H", "1a", 0.0112, 0.6046, 0.5511], ["H", "1a", 0.0275, 0.4643, 0.6671], ["H", "1a", 0.091, 0.2622, 0.6723], ["H", "1a", 0.1219, 0.0267, 0.9096], ["H", "1a", 0.1604, 0.2373, 0.2198], ["H", "1a", 0.1609, 0.0446, 0.6127], ["H", "1a", 0.18, 0.2968, 0.3387], ["H", "1a", 0.2032, 0.9867, 0.5349], ["H", "1a", 0.2404, 0.6829, 0.8791], ["H", "1a", 0.3089, 0.5275, 0.7756], ["H", "1a", 0.3205, 0.46, 0.4639], ["H", "1a", 0.3257, 0.4964, 0.8981], ["H", "1a", 0.3449, 0.9793, 0.7706], ["H", "1a", 0.3868, 0.3455, 0.5823], ["H", "1a", 0.4282, 0.2782, 0.4591], ["H", "1a", 0.4512, 0.8015, 0.6749], ["H", "1a", 0.4518, 0.7303, 0.0262], ["H", "1a", 0.4732, 0.7835, 0.1338], ["H", "1a", 0.4843, 0.9976, 0.844], ["H", "1a", 0.5445, 0.9151, 0.4442], ["H", "1a", 0.5898, 0.6404, 0.6865], ["H", "1a", 0.6162, 0.1027, 0.7805], ["H", "1a", 0.657, 0.5452, 0.3422], ["H", "1a", 0.6903, 0.5494, 0.2714], ["H", "1a", 0.716, 0.4908, 0.7642], ["H", "1a", 0.7167, 0.4727, 0.8475], ["H", "1a", 0.7341, 0.8632, 0.6835], ["H", "1a", 0.7487, 0.0134, 0.5608], ["H", "1a", 0.7508, 0.4607, 0.539], ["H", "1a", 0.8207, 0.266, 0.6614], ["H", "1a", 0.9415, 0.4676, 0.4839], ["H", "1a", 0.9463, 0.8386, 0.7951], ["H", "1a", 0.9534, 0.4467, 0.0815], ["H", "1a", 0.9879, 0.4538, 0.0108], ["Cu", "1a", 0.2457, 0.1951, 0.0611], ["Cu", "1a", 0.4007, 0.7945, 0.2902], ["C", "1a", 0, 0.3225, 0.5694], ["C", "1a", 0.027, 0.1385, 0.2019], ["C", "1a", 0.057, 0.2075, 0.3598], ["C", "1a", 0.059, 0.2025, 0.4285], ["C", "1a", 0.146, 0.0755, 0.564], ["C", "1a", 0.248, 0.2795, 0.5505], ["C", "1a", 0.29, 0.3205, 0.4721], ["C", "1a", 0.377, 0.6275, 0.8795], ["C", "1a", 0.44, 0.6085, 0.8069], ["C", "1a", 0.498, 0.9879, 0.7948], ["C", "1a", 0.571, 0.7485, 0.9262], ["C", "1a", 0.58, 0.7965, 0.777], ["C", "1a", 0.583, 0.7865, 0.0004], ["C", "1a", 0.59, 0.7735, 0.6981], ["C", "1a", 0.617, 0.8695, 0.1523], ["C", "1a", 0.681, 0.9845, 0.4229], ["C", "1a", 0.685, 0.5475, 0.8077], ["C", "1a", 0.782, 0.9005, 0.0308], ["C", "1a", 0.795, 0.7836, 0.817], ["C", "1a", 0.797, 0.8435, 0.8946], ["C", "1a", 0.811, 0.9515, 0.1054], ["C", "1a", 0.855, 0.0485, 0.2432], ["C", "1a", 0.861, 0.0725, 0.3169], ["C", "1a", 0.872, 0.0975, 0.464], ["C", "1a", 0.888, 0.0955, 0.5386], ["C", "1a", 0.919, 0.4775, 0.5327], ["C", "1a", 0.983, 0.3295, 0.6504], ["C", "1a", 0.988, 0.9635, 0.9332], ["O", "1a", 0.057, 0.4592, 0.0513], ["O", "1a", 0.587, 0.5381, 0.3017], ["Cl", "1a", 0.1065, 0.651, 0.2086], ["Cl", "1a", 0.1442, 0.7248, 0.3753], ["Cl", "1a", 0.5132, 0.2512, 0.9783], ["Cl", "1a", 0.5354, 0.3461, 0.1426]]}}, "values": {"formation_energy_eV_per_atom": -0.186, "energy_above_hull_meV_per_atom": 190, "cohesive_energy_eV_per_atom": 4.7, "band_gap_eV": 1.52, "gap_is_direct": false, "least_direct_gap_eV": 1.53, "density_g_per_cm3": 1.71, "volume_Å3_per_atom": 9.57, "magnetic_order": "ferrimagnetic", "kind_of_order_is_decided_in_this_method": true, "net_moment_μB_per_formula_unit": 0.0, "covalent_groups_of_non_metals_per_formula_unit": {"C28H30N4": 1, "H2O": 2}, "dimensions_of_bonding": 0, "is_polar": true, "nearest_neighbours_Å": {"H–O": 0.97, "H–C": 1.08, "N–C": 1.32, "C–C": 1.38, "N–Cu": 2.01, "H–Cl": 2.23, "Cu–Cl": 2.25}, "neighbours": {"N1, N2, N3 and N4": "2 C at 1.32 to 1.35 Å (119° apart) and 1 Cu at 2.01 to 2.03 Å", "H1, H2, H3, H4, H5, H6, H7, H8, H9, H10, H11, H12, H13, H14, H15, H16, H17, H18, H19, H20, H21, H22, H25, H26, H27, H28, H29, H30, H31 and H32": "1 C at 1.08 to 1.10 Å", "H23, H24 and H33": "1 O at 0.97 to 0.98 Å, facing 1 Cl at 2.26 to 2.31 Å (O–H···Cl 168 to 171°)", "H34": "1 O at 0.98 Å, facing 1 Cl at 2.23 Å (O–H···Cl 170°)", "Cu1 and Cu2": "2 N at 2.01 to 2.03 Å (80° apart), 2 Cl at 2.25 to 2.27 Å and 1 O at 2.31 to 2.32 Å [CuN₂Cl₂O square pyramid]", "C1 and C12": "4 C at 1.52 to 1.58 Å", "C2, C15, C16 and C28": "1 H at 1.08 Å, 1 N at 1.32 to 1.33 Å and 1 C at 1.38 to 1.39 Å (N–C–C 121 to 123°)", "C3 and C13": "1 H at 1.08 Å and 2 C at 1.38 to 1.39 Å (C–C–C 119°)", "C4, C11, C20 and C24": "3 C at 1.38 to 1.50 Å", "C5, C7, C8 and C17": "2 H at 1.09 to 1.10 Å (106 to 110° apart) and 2 C at 1.50 to 1.56 Å (C–C–C 86 to 111°)", "C6, C9, C19 and C25": "1 H at 1.09 Å and 3 C at 1.49 to 1.58 Å", "C10, C14, C26 and C27": "3 H at 1.09 to 1.10 Å and 1 C at 1.52 Å", "C18, C21, C22 and C23": "1 N at 1.34 to 1.35 Å and 2 C at 1.39 to 1.46 Å", "O1 and O2": "2 H at 0.97 to 0.98 Å (104° apart) and 1 Cu at 2.31 to 2.32 Å", "Cl1 and Cl4": "1 Cu at 2.25 Å", "Cl2 and Cl3": "1 H at 2.23 to 2.26 Å (bonded to another atom) and 1 Cu at 2.27 Å"}, "lowest_mixture_of_other_formulas": [{"formula": "C", "share_of_atoms": 0.331}, {"formula": "NH4Cl", "space_group": "P-43m", "share_of_atoms": 0.324, "formation_energy_eV_per_atom": -0.706, "structure_is_from": "the Materials Project"}, {"formula": "CH4", "space_group": "I-43m", "share_of_atoms": 0.236, "formation_energy_eV_per_atom": -0.258, "structure_is_from": "the Materials Project"}, {"formula": "H2O", "space_group": "R-3", "share_of_atoms": 0.081, "formation_energy_eV_per_atom": -1.067, "structure_is_from": "the Materials Project"}, {"formula": "Cu", "share_of_atoms": 0.027}], "energy_above_that_mixture_meV_per_atom": 190}, "measured": ["Measured at 298 K: a = 5.769 Å, b = 7.049 Å, c = 19.256 Å, α = 90.72°, β = 93.64° and γ = 105.84° (Li et al., Dalton transactions, 2014; COD 7031863). The relaxed volume is 5.7% smaller. In the measured cell, the relaxed fractional coordinates put every atom but H within 0.20 Å of its measured place, and every H within 0.71 Å. A measured place of H is often rough, above all where it was found with X-rays, which hardly see H and put it too near the atom that it is bonded to. One C atom's nearest N in the measured crystal lies at 1.43 Å, and in the relaxed one those two lie 1.35 Å apart. One C atom's 2 nearest C in the measured crystal lie at a mean of 1.38 Å, and in the relaxed one the same atoms lie at a mean of 1.43 Å. Either the calculation or the measurement may be at fault, since published coordinates are often much less sure than the cell."], "notes_on_the_results": {"notes": ["DFT reaches this structure both by itself and after a learned potential has taken the relaxation's first steps. No distortion of lower symmetry was looked for, except any that an order of spins or orbitals brings, so the crystal may be unstable against one.", "Its volume ends 6% smaller than in the measured structure from which it began. The calculation leaves out thermal and zero-point expansion.", "The strongest bonds, judged by their lengths, form separate Cu₂C₂₈O₂N₄H₃₄Cl₄ groups, and the shortest contact between those is H–H at 2.05 Å. Between atoms other than H it is O–Cl at 3.20 Å.", "Its opposed Cu moments are equal, as in an antiferromagnet, and it counts as ferrimagnetic only because no symmetry relates their sites.", "The band gap is indirect, from the zone-boundary point k = (0.5, 0, −0.5) to a point near k = (−0.26, 0.14, 0.29). Both edges of the gap belong to the spin of the negative moments. The least direct gap within one spin lies at Γ. Here k is in the reciprocal axes of the conventional cell."]}, "run_times": {"relaxation_and_ground_state": ["The learned potential PET-MAD, first guess at the structure, which DFT may not use (74 atoms): 53 s on 4 vCPUs (Intel Xeon).", "r²SCAN+rVV10 single point, 24 runs: from 10 s (74 atoms, 12 k-points, light settings) to 72 s (74 atoms, 24 k-points, spin-polarised, light settings) on 16 vCPUs, summing to 13 min.", "r²SCAN+rVV10 relaxation, 6 runs (spin-polarised): from 29 s (74 atoms, 16 k-points, 2 steps) to 3.8 min (74 atoms, 60 k-points, 5 steps) on 16 vCPUs, summing to 11 min.", "r²SCAN+rVV10 single point with band energies, 2 runs (74 atoms, 60 k-points, spin-polarised): 6.7 min (bands at 81 k-points) and 6.9 min (bands at 74 k-points) on 16 vCPUs (Intel Xeon).", "Together these used 10 vCPU-hours."]}}